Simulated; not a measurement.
{"formula": "Sr2InAlO5", "space_group": "Cmc2_1", "property": "relaxed structure and formation energy", "method": {"name": "r²SCAN", "program": "dft", "known_error": "On oxides and halides in our tests, it missed measured formation enthalpies by 0.07 eV per atom and volumes by 1% on average. Its competing phases and elements may have used one too. Put on one zero, their energies agreed within 0.13 meV per atom in nine of ten, but about one magnetic run in fifty ended in another state."}, "notes": ["A learned potential took the relaxation's first steps, and DFT finished it. No distortion of lower symmetry was looked for, except any that an order of spins or orbitals brings, so the crystal may be unstable against one.", "The hull is built from a list of measured and predicted phases of these elements, in the same method. Most of those were relaxed by a learned potential and then loosely by DFT, which in a few left the potential's cell as it was.", "A label such as Sr1 counts that element's sites, in the structure's order.", "Our list of phases has no other structure of this formula, so none was compared.", "The gap in r²SCAN is typically 20 to 30% too narrow, by our tests."], "structure": {"cell": {"a": 3.3, "b": 14.096, "c": 10.668}, "sites": [["Sr", "4a", 0, 0.1026, 0], ["Sr", "4a", 0, 0.137, 0.3526], ["In", "4a", 0, 0.2121, 0.6424], ["Al", "4a", 0, 0.4506, 0.2368], ["O", "4a", 0, 0.043, 0.6626], ["O", "4a", 0, 0.287, 0.0092], ["O", "4a", 0, 0.3243, 0.2738], ["O", "4a", 0, 0.3596, 0.6702], ["O", "4a", 0, 0.4971, 0.8843]], "relaxed_in": "r²SCAN", "before_relaxation": {"source": "a calculated one from the Alexandria database", "space_group": "Cmc2_1", "cell": {"a": 3.336, "b": 14.179, "c": 10.919}, "sites": [["Sr", "4a", 0, 0.0994, 0], ["Sr", "4a", 0, 0.1383, 0.3451], ["In", "4a", 0, 0.212, 0.6338], ["Al", "4a", 0, 0.4491, 0.2347], ["O", "4a", 0, 0.0422, 0.6609], ["O", "4a", 0, 0.2856, 0.0008], ["O", "4a", 0, 0.3223, 0.2644], ["O", "4a", 0, 0.3604, 0.6653], ["O", "4a", 0, 0.4979, 0.88]]}}, "values": {"formation_energy_eV_per_atom": -2.768, "energy_above_hull_meV_per_atom": 66, "cohesive_energy_eV_per_atom": 5.41, "band_gap_eV": 3.46, "gap_is_direct": true, "least_direct_gap_eV": 3.46, "density_g_per_cm3": 5.31, "volume_Å3_per_atom": 13.78, "magnetic_order": "none", "dimensions_of_bonding": 3, "is_polar": true, "nearest_neighbours_Å": {"Al–O": 1.74, "In–O": 2.1, "Sr–O": 2.51}, "neighbours": {"Sr1": "8 O (6 at 2.51 to 2.69 and 2 at 3.10 Å) [1 more O at 3.70 Å]", "Sr2": "7 O at 2.53 to 2.77 Å [1 more O at 3.25 Å]", "In": "6 O at 2.10 to 2.39 Å [InO₆ octahedron, uneven bonds, angles 73 to 99°]", "Al": "5 O (4 at 1.74 to 1.83 and 1 at 2.77 Å)", "O1": "2 Al at 1.83 Å (128° apart), 1 In at 2.39 Å and 1 Sr at 2.69 Å", "O2": "2 In at 2.18 Å (99° apart) and 3 Sr (2 at 2.58 and 1 at 2.60 Å)", "O3": "1 Al at 1.82 Å, 2 In at 2.22 Å and 3 Sr (1 at 2.77 and 2 at 3.10 Å)", "O4": "1 In at 2.10 Å, 4 Sr (2 at 2.51 and 2 at 2.55 Å) and 1 Al at 2.77 Å", "O5": "1 Al at 1.74 Å and 4 Sr (2 at 2.53 and 2 at 2.54 Å)"}, "shortest_distances_of_other_pairs_Å": {"In–Al": 3.0, "Sr–In": 3.27, "Sr–Sr": 3.3, "In–In": 3.3, "Al–Al": 3.3, "Sr–Al": 3.34}, "lowest_mixture_of_other_formulas": [{"formula": "Sr10Al6O19", "space_group": "C2/c", "share_of_atoms": 0.53, "formation_energy_eV_per_atom": -3.199, "structure_is_from": "the Materials Project"}, {"formula": "SrIn2O4", "space_group": "Pnma", "share_of_atoms": 0.389, "formation_energy_eV_per_atom": -2.242, "structure_is_from": "the Materials Project"}, {"formula": "Sr3Al4O9", "space_group": "P-1", "share_of_atoms": 0.081, "formation_energy_eV_per_atom": -3.296, "structure_is_by_analogy": true}], "energy_above_that_mixture_meV_per_atom": 66}, "notes_on_the_results": {"notes": ["Through its 8 O, Sr1 shares faces with 2 Sr, edges with 4 Sr, 3 In and 4 Al, and corners with 4 Sr and 3 In. Through its 7 O, Sr2 shares faces with 2 Sr, edges with 4 Sr, 3 In and 2 Al, and corners with 4 Sr, 2 In and 1 Al. Through its 6 O, In shares edges with 6 Sr, 2 In and 2 Al, and corners with 5 Sr and 1 Al. Through its 5 O, Al shares edges with 6 Sr and 2 In, and corners with 1 Sr, 1 In and 2 Al (Al–O–Al 128°).", "The formation energy is relative to fcc Sr (ferromagnetic in r²SCAN, unlike the real metal; the moments lower that metal by about 8 meV per Sr atom), tetragonal In, fcc Al and O₂ molecules.", "No moments survive from a start with parallel spins.", "The band gap is direct, at Γ."]}, "run_times": {"relaxation_and_ground_state": ["The learned potential PET-MAD, first guess at the structure, which DFT may not use (18 atoms): 12 s on 4 vCPUs (AMD EPYC).", "r²SCAN single point, 2 runs (18 atoms): 29 s (81 k-points, spin-polarised) and 34 s (180 k-points) on 4 vCPUs (AMD EPYC).", "r²SCAN relaxation (18 atoms, 81 k-points, 7 steps): 8 s on 16 vCPUs (AMD EPYC).", "r²SCAN single point with band energies (18 atoms, 81 k-points, bands at 69 k-points): 17 s on 16 vCPUs (AMD EPYC).", "r²SCAN single point with band energies (18 atoms, 81 k-points, bands at 14 k-points): 22 s on 4 vCPUs (AMD EPYC).", "Together these used 13 vCPU-minutes."]}}